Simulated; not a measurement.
{"property": "migration barrier of a dopant or an impurity", "host": "TaC", "host_structure": "rock-salt", "guest": "W", "defect": "W on a site of Ta, paired with a vacancy of Ta", "definition": "The highest point of the lowest path that was found on which the guest can travel without end in at least one direction, counted from the defect's lowest form (a form is a relaxed local minimum). As for diffusion in equilibrium, the path needn't pass through that form, though a guest that starts there has to get out of it first. Only paths on which the vacancy stays within 4.5 Å of the guest's site count, so the path has any way that the vacancy needs round the guest as well as their exchange. At most one host atom may be on a site of another element, and it has to stay near the guest. It leaves out the energy to form the vacancy.", "method": "Plane-wave PAW DFT in our DFT code, on the host's r²SCAN lattice, with the supercell fixed and all atoms free. Forms were relaxed from many starts and joined by climbing-image elastic bands, in r²SCAN at 420 eV, in 128 sites with 2×2×2 k-points. In all it took 27 relaxations and 32 bands in r²SCAN. r²SCAN's barrier is from single points on the deciding structures, at 520 eV with 4×4×4 k-points. It has no spin polarisation. There is no zero-point, thermal, spin–orbit or added dispersion term.", "known_errors": "r²SCAN missed 10 measured activation energies of solutes in Cu and Al by 0.23 eV on average (at worst 0.56 too low). No other host was checked. The search can miss a lower form or path. A second one, with other random starts and twice the effort, moved 3 of 97 barriers by over 0.1 eV. VASP, on the same structures, came within 0.02 eV of 18 r²SCAN barriers of closed-shell defects in hosts with a gap, on average, and 0.11 at worst.", "migration_barrier_eV": {"r2SCAN": 4.92}, "r2SCAN_barrier_is_for_travel": "in all three dimensions", "highest_hop_in_which_the_guest_moves": {"top_over_the_lowest_form_eV": {"r2SCAN": 4.67}, "top_over_its_own_lower_end_in_r2SCAN_as_relaxed_eV": 4.59}, "directions": {"about": "These are r²SCAN's as relaxed, and those by extent count from form A. Directions and planes are in the conventional cell, and stand for their equivalents, which together may span more dimensions than one path does. All but the lowest had a lighter search, and so are upper bounds.", "r2SCAN_barriers_by_extent_of_travel_eV": {"in all three dimensions": 4.81}}, "path": {"about": "Structures and energies here are r²SCAN's as relaxed, before the final single points, and energies count from form A. A letter stands for all of a form's copies by symmetry, and a hop may be taken either way. Up to five of the lowest forms are listed, with those on the path. Other atoms than those named may lie well off their sites.", "forms": {"A": {"r2SCAN_energy_eV": 0.0, "is": "W on a site of Ta, with a site of Ta empty 4.5 Å from its own. Nearest to the guest are 6 C at 2.17 to 2.26 Å."}, "B": {"r2SCAN_energy_eV": 0.04, "is": "W on a site of Ta, with a site of Ta empty 3.2 Å from its own. Nearest to the guest are 6 C at 2.11 to 2.32 Å."}, "C": {"r2SCAN_energy_eV": 2.2, "is": "W on a site of Ta, with a site of Ta empty 3.2 Å from its own. Nearest to the guest are 7 C at 2.13 to 2.34 Å."}, "D": {"r2SCAN_energy_eV": 2.26, "is": "W on a site of Ta, with a site of Ta empty 4.5 Å from its own. Nearest to the guest are 5 C at 2.21 to 2.24 Å."}, "E": {"r2SCAN_energy_eV": 2.38, "is": "W on a site of Ta, with a site of Ta empty 3.2 Å from its own. Nearest to the guest are 6 C at 2.16 to 2.30 Å."}}, "hops": [{"hop": 1, "between": ["B", "B"], "largest_moves": "Ta by 3.0 Å", "r2SCAN_energies_along_it_eV": [0.04, 0.53, 2.21, 4.02, 4.81, 4.17, 2.25, 0.53, 0.06], "is_the_highest": true}, {"hop": 2, "between": ["B", "B"], "largest_moves": "W by 2.9 Å", "r2SCAN_energies_along_it_eV": [0.04, 0.56, 2.37, 3.87, 4.63, 3.94, 2.23, 0.53, 0.06]}], "a_sequence_of_hops_that_repeats": [1, 2], "at_the_highest_saddle": "Nearest to the guest are 3 C at 2.09 to 2.10 Å and 3 C at 2.34 to 2.46 Å.", "r2SCAN_top_of_the_lowest_path_found_that_passes_through_A_as_relaxed_eV": 5.15}, "r2SCAN_as_relaxed_by_sites_in_the_supercell_eV": {"128": 4.82}, "structures": {"about": "The cells are the host's r²SCAN ones. The atoms are those within 4.5 Å of the guest, in Å from it, as r²SCAN relaxed them. The saddle needn't lie beside the lowest form.", "space_group": "Fm-3m (225)", "conventional_cell_ang": [[4.462, 0.0, 0.0], [0.0, 4.462, 0.0], [0.0, 0.0, 4.462]], "supercell_ang": [[0.0, 8.924, 8.924], [8.924, 0.0, 8.924], [8.924, 8.924, 0.0]], "lowest_form": ["W 0.00 0.00 0.00", "C -0.02 -0.01 -2.17", "C 2.21 -0.01 0.11", "C -0.02 2.21 0.11", "C -0.02 -2.23 0.11", "C -2.24 -0.01 0.11", "C -0.02 -0.01 2.26", "Ta 2.18 -0.01 -2.11", "Ta -0.01 2.19 -2.11", "Ta -0.02 -2.21 -2.12", "Ta -2.22 -0.01 -2.12", "Ta 2.21 2.22 0.09", "Ta 2.20 -2.24 0.10", "Ta -2.25 2.21 0.10", "Ta -2.24 -2.24 0.10", "Ta 2.15 -0.01 2.37", "Ta -0.02 2.15 2.37", "Ta -0.02 -2.18 2.38", "Ta -2.18 -0.01 2.38", "C 2.21 2.22 -2.13", "C 2.21 -2.24 -2.13", "C -2.25 2.22 -2.13", "C -2.25 -2.24 -2.13", "C 2.21 2.22 2.33", "C 2.21 -2.24 2.33", "C -2.25 2.22 2.33", "C -2.25 -2.24 2.33", "Ta -0.02 -0.01 -4.37", "Ta 4.44 -0.01 0.11", "Ta -0.02 4.45 0.11", "Ta -0.02 -4.48 0.11", "Ta -4.49 -0.01 0.11"], "highest_saddle": ["W 0.00 0.00 0.00", "C 0.18 -2.07 -0.18", "C -2.09 0.18 -0.18", "C 0.18 0.18 2.09", "C 0.30 0.29 -2.30", "C 2.31 0.28 -0.29", "C -0.06 2.46 0.05", "Ta 1.30 1.94 -1.26", "Ta -2.05 0.17 2.05", "Ta 0.19 -2.06 2.07", "Ta -2.07 -2.08 -0.19", "Ta 2.43 -1.98 -0.19", "Ta 0.19 -2.00 -2.43", "Ta 2.41 0.26 2.02", "Ta -2.02 0.27 -2.42", "Ta 0.23 2.44 2.10", "Ta -2.11 2.45 -0.23", "C -2.04 -2.06 2.04", "Ta 2.59 0.04 -2.60", "C 2.41 -2.03 2.02", "C -2.03 -2.03 -2.41", "C -2.07 2.42 2.06", "C 2.42 2.42 2.08", "C -2.08 2.42 -2.42", "C 2.44 -2.07 -2.44", "Ta 0.22 -4.21 -0.22", "Ta 0.20 0.20 4.26", "Ta -4.26 0.20 -0.21", "C 2.64 2.44 -2.65"]}, "warnings_in_any_run_including_those_set_aside": {"cutoff_below_recommended": "The cutoff of 420 eV is below the recommended 500 eV.", "neb_end_point": "The last end point has a residual force of 0.137 eV/Å, so the barrier from this end point is underestimated."}, "run_times": ["a stretch of the search, which is many r²SCAN relaxations and elastic bands, in our DFT code, 5 runs (127 atoms): 1,168 to 6,582 s each on 16 vCPUs (AMD EPYC).", "r²SCAN single point, at the higher cutoff and on the finer mesh, in our DFT code, 4 runs (127 atoms): 362 to 385 s each on 16 vCPUs (AMD EPYC)."]}